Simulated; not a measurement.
{"formula": "Mg17AuAl11", "space_group": "Cm", "property": "Mössbauer parameters", "of": {"nucleus": "197Au"}, "method": {"name": "r²SCAN", "program": "dft", "known_error": "Those of linear gold(I) were 11 to 38% too small, and those of square-planar gold(III) up to 1.9 mm/s off, most of all where the measured one is near zero."}, "notes": ["Spin–orbit coupling is left out, which can move the gradients at and beside Au. In our tests it moved some heavy elements' by next to nothing, and Bi's in Bi₂Se₃ by over half.", "The line was fitted to shifts from −1.47 to +2.45 mm/s, so one outside that range may be further off."], "structure": {"cell": {"a": 10.43, "b": 14.712, "c": 9.031, "beta": 125.21}, "sites": [["Mg", "2a", 0, 0, 0], ["Mg", "2a", 0.002, 0, 0.6559], ["Mg", "2a", 0.322, 0, 0.7162], ["Mg", "2a", 0.3452, 0, 0.3434], ["Mg", "2a", 0.6079, 0, 0.2948], ["Mg", "4b", 0.0165, 0.3022, 0.3183], ["Mg", "4b", 0.0445, 0.3599, 0.0015], ["Mg", "4b", 0.2016, 0.1994, 0.6856], ["Mg", "4b", 0.3284, 0.3283, 0.0016], ["Mg", "4b", 0.3439, 0.3413, 0.4012], ["Mg", "4b", 0.4494, 0.1548, 0.6083], ["Au", "2a", 0.6348, 0, 0.8271], ["Al", "2a", 0.8136, 0, 0.1802], ["Al", "4b", 0.0935, 0.0925, 0.3674], ["Al", "4b", 0.1845, 0.1829, 0.1859], ["Al", "4b", 0.2273, 0.4087, 0.6398], ["Al", "4b", 0.2775, 0.0905, 0.0006], ["Al", "4b", 0.498, 0.3167, 0.8147]], "relaxed_in": "r²SCAN", "starting_structure": "a calculated one from the Materials Project"}, "values": {"sites": {"Au": {"isomer_shift_mm_per_s": null, "quadrupole_splitting_mm_per_s": 0.43, "Vzz_1e21_V_per_m2": 3.94, "asymmetry": 0.46, "Vzz_axis": "along b"}}}, "ground_state": {"method": "r²SCAN", "program": "dft", "energy_above_hull_meV_per_atom": 5, "magnetic_order": "none"}, "notes_on_the_results": {"notes": ["The parameters are for atoms at rest. Velocities are for the γ ray of 77.3 keV. The splitting has the sign of eQVzz, for the ground level's tabulated quadrupole moment Q of +547 mb (Stone, IAEA, INDC(NDS)-0833, 2021).", "At Au the isomer shift comes out as +4.28 mm/s.", "At Au, a coarser mesh of k-points changes the quadrupole splitting by 0.05 mm/s.", "By Löwdin's projections in the DFT code, Au's d orbitals hold 9.71 electrons, and dxy + dx²−y² − (dxz + dyz)/2 − dz² is −0.02, with z along the axis of Vzz. These counts move charge from anions to cations, so they compare only between sites with like neighbours, and to about 0.03 electron. A positive imbalance makes Vzz more positive, but uneven p orbitals, which aren't counted, often outweigh it.", "The isomer shift is against a source in Pt, from the density at the nucleus by a straight line that is fitted to the measured shifts of 12 sites. It misses those by nearly a fifth of their range, so the shift isn't given as a value."]}, "run_times": {"this_property": ["r²SCAN single point with electric field gradients (29 atoms, 192 k-points): 5.7 min on 4 vCPUs (Intel Xeon).", "r²SCAN single point with electric field gradients on a coarser k-mesh as a check (29 atoms, 96 k-points): 32 s on 4 vCPUs (AMD EPYC).", "r²SCAN single point (29 atoms, 180 k-points): 49 s on 16 vCPUs (AMD EPYC).", "Together these used 38 vCPU-minutes."]}}